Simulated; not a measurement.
{"formula": "LiGaCr4S8", "space_group": "F-43m", "property": "refractive index and optical absorption", "method": {"name": "r²SCAN by independent particles, moved to HSE06's gap, without excitons, local fields, phonons or spin–orbit coupling", "program": "dft", "known_error": "We have no test on magnets, and in our tests on 54 other crystals with direct gaps over 1.2 eV, it missed the refractive index measured below the gap by 3% on average."}, "notes": ["In a magnet one shift for all transitions is crude, and those within an ion's own shell, which colour many such crystals, are missing. Its magnetic order, with its orbitals, has less symmetry than the given structure, and so adds to any difference between polarisations. Domains, or warmth, would average that part out.", "HSE06 can open a false gap in a magnetic chalcogenide, pnictide or intermetallic compound of V, Cr, Fe, Co or Ni that is really a metal, or make a real gap far too wide: in one of our tests three times the measured one.", "The onsets share the error of HSE06's gap. In our tests on 44 magnetic insulators of 3d metals, HSE06 missed the measured gap, mostly an edge of absorption, by 0.7 eV on average, and was usually too wide.", "The remaining notes are on the crystal's structure and ground state.", "r²SCAN can choose the wrong magnetic order, or give one to a crystal that really has none."], "caution": "Some of these results are doubtful; see the notes after them.", "values": {"refractive_index_at_long_wavelengths": 2.78, "electronic_permittivity": 7.71, "refractive_index_at_589_nm": 3.16, "abbe_number": null, "onset_of_direct_absorption_at_1_per_μm_eV": 2.26, "onset_above_band_gap_eV": 0.13, "onset_of_direct_absorption_at_10_per_μm_eV": 2.66, "direct_absorption_at_589_nm_per_μm": 0, "efficiency_of_an_ideal_solar_cell_0.5_μm_thick_by_direct_absorption_percent": 16.3}, "structure": {"cell": {"a": 10.023}, "sites": [["Li", "4a", 0, 0, 0], ["Ga", "4c", 0.25, 0.25, 0.25], ["Cr", "16e", 0.6287, 0.6287, 0.6287], ["S", "16e", 0.383, 0.383, 0.383], ["S", "16e", 0.8639, 0.8639, 0.8639]], "relaxed_in": "r²SCAN", "starting_structure": "a calculated one from the Materials Project"}, "ground_state": {"method": "r²SCAN", "program": "dft", "energy_above_hull_meV_per_atom": 0, "magnetic_order": "antiferromagnetic"}, "notes_on_the_results": {"notes": ["Every transition is moved up by 0.59 eV, which makes the least direct gap 2.13 eV, as in HSE06. That is also its band gap.", "The transition across r²SCAN's least direct gap is weak: its Kane energy 2|p|²/m is 0.68 eV, as a mean over polarisations. That is summed over the 3 transitions within about 0.03 eV of the lowest. The first transition at that point whose mean Kane energy is 1 eV or more lies 0.53 eV higher.", "Some polarisation reaches 1 per μm at 2.15 eV, and at 2.46 eV all of them do, a spread of 0.31 eV.", "Up to 9 eV, the mean ε₂, smoothed by 0.1 eV, has a peak of 9.2 at 4.6 eV.", "The mean index rises by 0.5307 from 656 to 486 nm, for an Abbe number of 4.1, which doesn't count, since the crystal absorbs at or near those wavelengths.", "Sunlight (AM1.5G) offers 11.9 mA/cm² above the band gap of 2.13 eV, of which a film 500 nm thick on a mirror, with no reflection at its front, absorbs 9.7. With only the radiative loss of a perfect absorber with that gap, a film's efficiency would be 16.3%.", "The order of its spins splits polarisations that the given structure makes alike, so the spread of the onsets is unsure, and the birefringence may owe something to that order.", "The remaining notes are on the crystal's structure and ground state.", "Without a U, the gap in r²SCAN of a compound with moments on an open d shell can be several times too narrow."]}, "run_times": {"this_property": ["HSE06 single point with band energies (28 atoms, 18 k-points, bands at 5 k-points, spin-polarised): 2.2 min on 16 vCPUs (Intel Xeon).", "r²SCAN single point with independent-particle optics (28 atoms, 108 k-points, 260 bands, k·p interpolation between the k-points, spin-polarised): 4.2 min on 16 vCPUs (Intel Xeon).", "r²SCAN single point with independent-particle optics (28 atoms, 108 k-points, 1 k-point for the optics, 83 empty bands, spin-polarised): 1.9 min on 16 vCPUs (Intel Xeon).", "Together these used 2.2 vCPU-hours."]}}